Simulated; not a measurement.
{"series": "Core levels of the products of the adsorption of O2 on H-ended (100) faces", "what_changes": "the semiconductor", "about": "These values are gathered from the members' own records, and the series may have further members that aren't given here. A pair of members is compared in the methods that have both. The methods disagree on it if two put it in opposite orders, each by more than any stated margin, and it's otherwise too close to tell if one is within that margin. Signs are counted likewise. A percentage is null where the mean size is within the margin. Agreement between methods doesn't show that they're right.", "quantities": [{"quantity": "O 1s binding energy from the clean face's vacuum level, in eV", "methods_and_checks": ["Plane-wave PAW DFT in VASP 6.6.1, as the difference of total energies with and without a core hole, corrected on a surface for the hole's periodic images. Each functional takes the same structure, which r²SCAN+rVV10 in our DFT code relaxed, mostly from a learned potential's proposal. Each element's binding energies are tied to one measured line, so the functionals' agreement on their size shows little, and it's their changes between members that test them. The runs have a frozen core, and on our test molecules r²SCAN's 2p shifts of Al, Si, P and S were on average 6 to 7% larger than all-electron PySCF's, by up to 0.6 eV, and some metals' were off by as large a share or more. A small shift whose initial- and final-state parts nearly cancel can be off by a larger one. A member with unlike atoms of an element gives the sort that its note names. Unless the quantity names an element, that atom can be of another element from one member to the next, as the one that binds comes first. Outside metals each face has its own zero, its vacuum level, so a change of binding energy between faces includes that of their potentials, and spectra wouldn't show it as it stands. Members can differ in their site and coverage, and their own records have the known errors."], "members": [{"member": "Si₀.₅Ge₀.₅(100)-(2×1), with one H on each dimer atom", "note": "1s of O in O2, bonded to O, and to Si of the surface; its own record has a doubt. Its energy was slow to settle, probably as electrons drifted into a level that the hole pulls down, so every functional's value may include some or all of that transfer.", "r²SCAN": 536.31, "HSE06": 536.48, "PBEsol": 536.31}, {"member": "Ge(100)-(2×1), with one H on each dimer atom", "note": "1s of O in O2, bonded to O, and to Ge of the surface; its own record has a doubt. Its energy was slow to settle, probably as electrons drifted into a level that the hole pulls down, so every functional's value may include some or all of that transfer.", "r²SCAN": 535.88, "HSE06": 535.96, "PBEsol": 535.95}], "agreement": {"margin": 0.1, "all methods": {"on_each_member's_sign": {"agree": 2, "disagree": 0}, "on_each_pair's_order": {"agree": 1, "disagree": 0}}, "HSE06 against r²SCAN": {"on_each_member's_sign": {"agree": 2, "disagree": 0}, "on_each_pair's_order": {"agree": 1, "disagree": 0}, "mean_difference": 0.125, "mean_absolute_difference_as_percent_of_the_mean_size": 0.0, "mean_absolute_difference_in_changes_between_members_as_percent_of_their_mean_size": 20.9}, "PBEsol against r²SCAN": {"on_each_member's_sign": {"agree": 2, "disagree": 0}, "on_each_pair's_order": {"agree": 1, "disagree": 0}, "mean_difference": 0.035, "mean_absolute_difference_as_percent_of_the_mean_size": 0.0, "mean_absolute_difference_in_changes_between_members_as_percent_of_their_mean_size": 16.3}}}, {"quantity": "shift from the substrate's own line, of a surface atom that the species has changed, in eV", "methods_and_checks": ["Plane-wave PAW DFT in VASP 6.6.1, as the difference of total energies with and without a core hole, corrected on a surface for the hole's periodic images. Each functional takes the same structure, which r²SCAN+rVV10 in our DFT code relaxed, mostly from a learned potential's proposal. Each element's binding energies are tied to one measured line, so the functionals' agreement on their size shows little, and it's their changes between members that test them. The runs have a frozen core, and on our test molecules r²SCAN's 2p shifts of Al, Si, P and S were on average 6 to 7% larger than all-electron PySCF's, by up to 0.6 eV, and some metals' were off by as large a share or more. A small shift whose initial- and final-state parts nearly cancel can be off by a larger one. A member with unlike atoms of an element gives the sort that its note names. Unless the quantity names an element, that atom can be of another element from one member to the next, as the one that binds comes first. Outside metals each face has its own zero, its vacuum level, so a change of binding energy between faces includes that of their potentials, and spectra wouldn't show it as it stands. Members can differ in their site and coverage, and their own records have the known errors."], "members": [{"member": "Si₀.₅Ge₀.₅(100)-(2×1), with one H on each dimer atom", "note": "2p3/2 of surface Si bonded to H and 2 Ge, and to O of the species", "r²SCAN": 0.99, "HSE06": 0.99, "PBEsol": 0.84}, {"member": "Ge(100)-(2×1), with one H on each dimer atom", "note": "3d5/2 of surface Ge bonded to H and 2 Ge, and to O of the species", "r²SCAN": 0.68, "HSE06": 0.7, "PBEsol": 0.6}], "agreement": {"margin": 0.1, "all methods": {"on_each_member's_sign": {"agree": 2, "disagree": 0}, "on_each_pair's_order": {"agree": 1, "disagree": 0}}, "HSE06 against r²SCAN": {"on_each_member's_sign": {"agree": 2, "disagree": 0}, "on_each_pair's_order": {"agree": 1, "disagree": 0}, "mean_difference": 0.01, "mean_absolute_difference_as_percent_of_the_mean_size": 1.2, "mean_absolute_difference_in_changes_between_members_as_percent_of_their_mean_size": 6.5}, "PBEsol against r²SCAN": {"on_each_member's_sign": {"agree": 2, "disagree": 0}, "on_each_pair's_order": {"agree": 1, "disagree": 0}, "mean_difference": -0.115, "mean_absolute_difference_as_percent_of_the_mean_size": 13.8, "mean_absolute_difference_in_changes_between_members_as_percent_of_their_mean_size": 22.6}}}]}